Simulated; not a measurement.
{"formula": "Rb3Y(BO3)2", "space_group": "P-3m1", "property": "effective masses", "method": {"name": "r²SCAN without spin–orbit coupling or phonons, as the bare bands' conductivity masses, averaged over each edge's carriers at 300 K", "program": "The DFT code and BoltzTraP2 26.3.1", "known_error": "In our tests against HSE06 with spin–orbit coupling, r²SCAN's mean masses were 8% off for the electrons of 12 semiconductors and 13% off for the holes of nine, which were mostly too light."}, "notes": ["A carrier's mass is the harmonic mean over directions.", "The distance to the next band is the least at one k-point, among the states within 0.1 eV of the edge.", "Values are capped at 50 mₑ. A heavier mass is only rough, and the interpolation's noise can make it far too light.", "The remaining notes are on the crystal's structure and ground state.", "The gap in r²SCAN is typically 20 to 30% too narrow, by our tests."], "structure": {"cell": {"a": 5.609, "c": 7.076}, "sites": [["Rb", "1a", 0, 0, 0], ["Rb", "2d", "1/3", "2/3", 0.2446], ["Y", "1b", 0, 0, 0.5], ["B", "2d", "1/3", "2/3", 0.6885], ["O", "6i", 0.1905, 0.8095, 0.6888]], "relaxed_in": "r²SCAN", "starting_structure": "a calculated one from the Alexandria database"}, "values": {"electron_mass_mₑ": 0.56, "electron_masses_by_direction_mₑ": {"in the ab plane": 0.68, "along c": 0.42}, "electron_density_of_states_mass_mₑ": 0.57, "effective_density_of_conduction_states_at_300_K_per_cm3": 1.1e+19, "conduction_bottom_at": "Γ", "distance_to_the_next_conduction_band_eV": 1.95, "hole_mass_mₑ": 2.2, "hole_masses_by_direction_mₑ": {"in the ab plane": 1.5, "along c": "over 50"}, "hole_density_of_states_mass_mₑ": 3.9, "effective_density_of_valence_states_at_300_K_per_cm3": 1.9e+20, "valence_top_at": "Γ", "distance_to_the_next_valence_band_eV": 0.22}, "ground_state": {"method": "r²SCAN", "program": "dft", "energy_above_hull_meV_per_atom": 0, "magnetic_order": "none"}, "notes_on_the_results": {"notes": ["Holes, whose edge lies at Γ: 1.48 mₑ in the ab plane and 470 along c, with a harmonic mean of 2.21. Their density-of-states mass, with all bands and valleys, is 3.89 mₑ. At the edge's own wavevector, the next band lies 0.24 eV lower. Among the states within 0.1 eV of the edge, that vertical distance falls to about 0.22 eV."]}, "run_times": {"this_property": ["r²SCAN single point with band energies, 3 runs (12 atoms, 4×4×4 k-mesh): from 7 s (bands at 3 k-points) to 8 s (bands at 38 k-points) on 4 vCPUs (AMD EPYC), summing to 22 s.", "r²SCAN single point with band energies, 4 runs (12 atoms, 4×4×4 k-mesh): from 5 s (bands at 99 k-points) to 8 s (bands at 320 k-points) on 16 vCPUs, summing to 27 s.", "BoltzTraP2, band interpolation and Boltzmann transport (12 atoms, 3 bands, 225 irreducible k-points): 8 s on 4 vCPUs (Intel Xeon).", "Together these used 9.2 vCPU-minutes."]}}